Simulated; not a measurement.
{"formula": "CaMgP2O7", "space_group": "P-1", "property": "electric field gradients and quadrupole couplings", "method": {"name": "r²SCAN", "program": "dft", "known_error": "In our tests on 74 crystals, 83 quadrupole couplings of various elements lay typically 10% from the measured ones, and within 25% four times in five, though small ones can be far off."}, "notes": ["The gradients are for atoms at rest. Vzz is the tensor's principal value of largest size. A coupling is the size of eQVzz/h, for the isotope's tabulated quadrupole moment Q (Stone, IAEA, INDC(NDS)-0833, 2021). A site's number counts its element's sites in the structure's order.", "The remaining notes are on the crystal's structure and ground state.", "The gap in r²SCAN is typically 20 to 30% too narrow, by our tests."], "structure": {"cell": {"a": 6.437, "b": 6.531, "c": 6.622, "alpha": 66.14, "beta": 87.03, "gamma": 82.52}, "sites": [["Ca", "2i", 0.14, 0.2313, 0.3203], ["Mg", "2i", 0.3512, 0.4017, 0.7251], ["P", "2i", 0.142, 0.7307, 0.2493], ["P", "2i", 0.3709, 0.8615, 0.8276], ["O", "2i", 0.029, 0.3949, 0.7828], ["O", "2i", 0.066, 0.8838, 0.3631], ["O", "2i", 0.2195, 0.8947, 0.0169], ["O", "2i", 0.2716, 0.7066, 0.7534], ["O", "2i", 0.3283, 0.5542, 0.3646], ["O", "2i", 0.3743, 0.1023, 0.6575], ["O", "2i", 0.4158, 0.244, 0.063]], "relaxed_in": "r²SCAN", "starting_structure": "a guess, made by putting other elements into another crystal's structure, and relaxing or resizing it with learned potentials"}, "values": {"sites": {"Ca": {"Vzz_1e21_V_per_m2": 3.56, "asymmetry": 0.22, "isotope": "43Ca", "quadrupole_coupling_size_MHz": 3.51, "highest_NQR_line_MHz": 0.748}, "Mg": {"Vzz_1e21_V_per_m2": -0.48, "asymmetry": 0.49, "Vzz_axis": "at 28° to its shortest bond (to O)", "isotope": "25Mg", "quadrupole_coupling_size_MHz": 2.3, "highest_NQR_line_MHz": 0.662}, "P1": {"Vzz_1e21_V_per_m2": 4.54, "asymmetry": 0.41}, "P2": {"Vzz_1e21_V_per_m2": 6.65, "asymmetry": 0.28}, "O1": {"Vzz_1e21_V_per_m2": 7.99, "asymmetry": 0.19, "isotope": "17O", "quadrupole_coupling_size_MHz": 4.95, "highest_NQR_line_MHz": 1.47}, "O2": {"Vzz_1e21_V_per_m2": 8.37, "asymmetry": 0.37, "isotope": "17O", "quadrupole_coupling_size_MHz": 5.18, "highest_NQR_line_MHz": 1.52}, "O3": {"Vzz_1e21_V_per_m2": 13.1, "asymmetry": 0.38, "isotope": "17O", "quadrupole_coupling_size_MHz": 8.1, "highest_NQR_line_MHz": 2.36}, "O4": {"Vzz_1e21_V_per_m2": 8.66, "asymmetry": 0.3, "isotope": "17O", "quadrupole_coupling_size_MHz": 5.36, "highest_NQR_line_MHz": 1.58}, "O5": {"Vzz_1e21_V_per_m2": 7.95, "asymmetry": 0.31, "isotope": "17O", "quadrupole_coupling_size_MHz": 4.92, "highest_NQR_line_MHz": 1.45}, "O6": {"Vzz_1e21_V_per_m2": 8.73, "asymmetry": 0.32, "isotope": "17O", "quadrupole_coupling_size_MHz": 5.4, "highest_NQR_line_MHz": 1.59}, "O7": {"Vzz_1e21_V_per_m2": 8.58, "asymmetry": 0.59, "isotope": "17O", "quadrupole_coupling_size_MHz": 5.31, "highest_NQR_line_MHz": 1.5}}}, "ground_state": {"method": "r²SCAN", "program": "dft", "energy_above_hull_meV_per_atom": 0, "magnetic_order": "none"}, "run_times": {"this_property": ["r²SCAN single point with electric field gradients (22 atoms, 180 k-points): 13 s on 16 vCPUs (AMD EPYC)."]}}